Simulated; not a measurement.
{"formula": "Y4AuC2Sb", "space_group": "P-6m2", "property": "Bader charges", "method": {"name": "r²SCAN, with Bader's analysis of the density", "program": "our DFT code", "known_error": "In our tests on over 100 crystals, our DFT code's and VASP's mean charges of an element differed by 0.01 e in the median, and by about 0.3 e at most, in perchlorates, where our DFT code's match a calculation with all the electrons."}, "notes": ["A Bader charge is not an oxidation state: in a salt it's usually smaller, and in an alloy it also counts how the atoms share the space.", "Our own script averages the atoms' charges, and gives any maximum of the density on a bond between two like atoms of a non-metal or metalloid to those atoms.", "Electrons between the atoms, as in an electride, count as an atom's unless the density has a maximum there.", "The values leave out spin–orbit coupling."], "values": {"mean_charges_e": {"Y": 1.76, "Au": -1.23, "C": -2.29, "Sb": -1.2}, "mean_basin_volumes_Å3": {"Y": 15.2, "Au": 31.1, "C": 20.9, "Sb": 36.7}}, "structure": {"cell": {"a": 3.7, "c": 14.376}, "sites": [["Y", "2g", 0, 0, 0.3329], ["Y", "2h", "1/3", "2/3", 0.1478], ["Au", "1a", 0, 0, 0], ["C", "2i", "2/3", "1/3", 0.2402], ["Sb", "1d", "1/3", "2/3", 0.5]], "relaxed_in": "r²SCAN", "starting_structure": "a calculated one from the Open Quantum Materials Database"}, "ground_state": {"method": "r²SCAN", "program": "our DFT code", "energy_above_hull_meV_per_atom": 111, "magnetic_order": "none"}, "run_times": {"this_property": ["Our DFT code, r²SCAN single point with Bader charges (8 atoms, 676 k-points): 20 s on 4 vCPUs (AMD EPYC)."]}}